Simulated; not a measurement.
{"step": "Ru(CH2C(CH)CH2)(CO)3* → Ru(CO)3* + CH2C(CH)CH2*", "face": "Ru(0001)", "about": "Part of a network of reactions for the thermal atomic layer deposition of Ru on itself. The slab was cut from the crystal at rev-vdW-DF2's lattice (a = 2.711, c = 4.276 Å), and is 6.4 Å thick, with its lowest 50% of atoms held. In rev-vdW-DF2's tests of this slab with Cl, CO and an adatom, a finer k-mesh than the energies' moved an energy of adsorption by up to 0.01 eV (0.5%), a wider cell (where the site was the same) by 0.01 eV (0.6%), and more held layers by 0.07 eV (3.3%), where the percentages are of those energies' mean size.", "method": "Plane-wave PAW DFT in our DFT code. rev-vdW-DF2 made the structures and vibrations, from starts that learned potentials proposed, and r²SCAN+rVV10, optB88-vdW and RPBE are single points on those structures. optB88-vdW is close kin to rev-vdW-DF2, so their agreement shows little, and RPBE has no dispersion, so it binds large fragments too weakly. A star marks what is adsorbed. Each fragment is alone in its cell on a clean face, where a film that grows is crowded and rough. Energies are electronic, with no zero-point energy unless they say so. The slab is Ru100, with its lowest 50 atoms held, in a cell of 1.59 nm² by 25 Å, with a dipole correction. Its k-mesh is 2×2 shifted for structures and 3×3 shifted for energies, which are extrapolated from a Gaussian smearing of 0.2 eV. Each energy had a search for lower electronic states. rev-vdW-DF2's also tested for a magnet, and the other methods have spin only where it found one. Wavenumbers are with the slab held still, so by the reduced mass the stretch of a bond to one of its atoms is too low, by up to about half where that atom is much the lighter. Reactants and products are each at their lowest found, and apart, from runs that aren't among those timed here. Atoms count as bonded within 1.22 times the sum of their covalent radii plus 0.1 Å, and hollows of different stacking aren't told apart.", "search": "The learned potential PET-MAD began 32 scans, and refined the lowest, which it also tried at 24 other places. Another learned potential climbed from 32 copies of the lowest tops. DFT tried 3 of the lowest paths, and a lower one may exist. Moves between sites and conformers are taken to be faster than the step. One calculator jumped between all these structures, which is the likely cause of any warning on its trajectory's energy.", "known_errors": ["Against 15 barriers of small molecules on Ru, Rh, Ir and NiAl, derived from measurements (three are those of functionals that match molecular beams, one of them RPBE), the mean absolute error was 0.41 eV (46% of the mean size) in rev-vdW-DF2, 0.50 (55%) in r²SCAN+rVV10, 0.35 (39%) in optB88-vdW and 0.16 (18%) in RPBE. On average rev-vdW-DF2 put the 7 from the gas 0.56 eV (77%) too low, the 5 splittings on the surface 0.29 eV (31%) too low and the 3 recombinations 0.28 eV (22%) too high. In rev-vdW-DF2, 29 differences between them of over 0.2 eV (0.87 on average) were 58% off, and 86% had the right sign. So rev-vdW-DF2 missed our pass mark (0.2 eV and 25%, with differences under 50% off and 85% right in sign). RPBE met it. Trends between faces are barely tested. No measured case had a halogen, a precursor or a large ligand, or was on Mo or a silicide.", "In all 26 whole reactions that were checked against tabulated enthalpies (of metal halides, carbonyls and RuO₄), all four methods put the way from the gaseous precursor to the film too far uphill, by a mean 1.6 to 1.9 eV a molecule (47% to 57% of the mean size). Their spread doesn't show this error, and how it's shared among the steps is unknown.", "A random 162 steps were searched again on PET-MAD alone, about three times as hard and from another seed. In rev-vdW-DF2 its top was over 0.1 eV lower (about 14% of a typical barrier) in 24, and that much higher in 11. Only 10 of the lower ones were converged saddles that lead to the products, and those were at most 0.5 eV lower.", "As a test of the program alone, VASP made r²SCAN+rVV10 single points on the same structures for 1099 steps of smaller fragments without spin. Its barriers differed from our DFT code's by a mean 0.004 eV (0.6% of their mean size), and by at most 0.03."], "outcome": "On the lowest proposed path DFT couldn't converge this step's saddle, so the barrier is only an estimate, which may be too high or too low. The top is no stationary point: DFT relaxed it with its reacting coordinates held where PET-MAD's path was highest, and with springs on any other bond within the adsorbate that was about to part. ", "reaction_energy_eV": {"rev-vdW-DF2": -0.03, "r²SCAN+rVV10": -0.03, "optB88-vdW": -0.05, "RPBE": -0.11, "range": "0.08 eV, of values near zero (0.02 eV without RPBE)", "signs": "too near zero to tell"}, "in_rev-vdW-DF2": {"apart": {"Ru(CH2C(CH)CH2)(CO)3*": "Ru to 3 Ru; C to 3 Ru (×2); C to 1 Ru (×2); C to 2 Ru; H to 1 Ru", "Ru(CO)3*": "Ru to 3 Ru; C to 3 Ru; C to 1 Ru (×2)", "CH2C(CH)CH2*": "C to 3 Ru; C to 1 Ru (×3)"}, "at_the_top": {"bonds_to_the_slab_Å": {"Ru1–Ru(s)": [2.6, 2.67, 3.03], "C2–Ru(s)": [2.02, 2.23, 2.29], "C4–Ru(s)": [2.19], "C5–Ru(s)": [2.25], "C8–Ru(s)": [2.19], "C13–Ru(s)": [2.08, 2.53], "O14–Ru(s)": [2.27]}, "own_bonds_Å": {"C2–H3": 1.14, "C2–C4": 1.47, "C4–C5": 1.43, "C4–C8": 1.47, "Ru1–C11": 1.88, "C11–O12": 1.16, "Ru1–C13": 1.94, "C13–O14": 1.23, "Ru1–C15": 1.9, "C15–O16": 1.16}, "bader_charge_e": -1.02, "bader_charges_e": {"Ru1": 0.53, "C2": -0.43, "C4": -0.05, "C5": -0.15, "C8": -0.15, "C11": 0.9, "O12": -1.11, "C13": 0.54, "O14": -1.1, "C15": 0.9, "O16": -1.1}, "work_function_eV": {"clean": 5.29, "with_it": 5.27}, "d_band_centre_of_the_bonded_atoms_when_clean_eV": -1.46, "largest_move_of_a_slab_atom_Å": 0.15, "wavenumbers_cm-1": "21 40 44 51 79 96 101 122 148 152 218 257 313 321 359 376 383 383 404 437 452 476 478 521 553 562 589 632 685 722 832 879 933 961 1001 1070 1252 1288 1398 1425 1507 1946 1986 2546 2978 3011 3045 3093"}}, "notes": ["Whatever has over nine atoms other than H is in a wider cell than the rest. Each energy is taken against its own cell's clean slab."], "doubts": ["Some of these results are doubtful; see the notes after them."], "notes_on_the_results": {"doubts": ["Ru(CH2C(CH)CH2)(CO)3* has a ligand that touches its Ru only by another atom than the usual C, which is 2.76 Å away.", "Ru(CO)3* has a ligand that touches its Ru only by another atom than the usual C, which is 2.60 Å away."]}, "run_times": ["a search for a fragment's poses with the learned potential PET-MAD (116 atoms): 616 s on 16 vCPUs (AMD EPYC).", "a search for a step's saddles with the learned potential PET-MAD (116 atoms): 2,115 s on 16 vCPUs (AMD EPYC).", "rev-vdW-DF2 search for a saddle and its ends in our DFT code, with the learned potential PET-MAD choosing the steps, 2 runs (116 atoms): 893 to 2,868 s each on 16 vCPUs (AMD EPYC).", "rev-vdW-DF2 relaxation of a slab in our DFT code (100 atoms): 82 s on 16 vCPUs (AMD EPYC).", "rev-vdW-DF2 single point on a slab in our DFT code, with a search for lower electronic states, 3 runs (100 to 116 atoms): 47 to 779 s each on 16 vCPUs (AMD EPYC).", "r²SCAN+rVV10 single point on a slab in our DFT code, with a search for lower electronic states, 2 runs (100 to 116 atoms): 266 to 430 s each on 16 vCPUs (AMD EPYC).", "optB88-vdW single point on a slab in our DFT code, with a search for lower electronic states, 2 runs (100 to 116 atoms): 78 to 97 s each on 16 vCPUs (AMD EPYC).", "RPBE single point on a slab in our DFT code, with a search for lower electronic states, 2 runs (100 to 116 atoms): 54 to 86 s each on 16 vCPUs (AMD EPYC).", "searches for saddles and their ends with a learned potential, and not DFT (116 atoms): 33 s on one shared H100.", "rev-vdW-DF2 force constants of an adsorbate by finite differences in our DFT code, 3 runs (116 atoms): 847 to 1,140 s each on 16 vCPUs (AMD EPYC)."]}